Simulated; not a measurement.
{"formula": "PbCoPaO5", "space_group": "C2/c", "property": "effective masses", "method": {"name": "r²SCAN+U without spin–orbit coupling or phonons, as the bare bands' conductivity masses, averaged over each edge's carriers at 300 K", "program": "The DFT code and BoltzTraP2 26.3.1"}, "notes": ["A carrier's mass is the harmonic mean over directions.", "The distance to the next band is the least at one k-point, among the states within 0.1 eV of the edge.", "The moments are held in their order, which a real crystal may have lost at 300 K. Another order, even of nearly the same energy, can halve or double a heavy mass.", "Values are capped at 50 mₑ. A heavier mass is only rough, and the interpolation's noise can make it far too light.", "These masses can depend strongly on the U, and with the same U two codes differed by a quarter in one of our tests. Real carriers in such a crystal may hop as small polarons, which are left out.", "In reality an actinide's 5f bands are much changed by spin–orbit coupling and by correlation, which are left out, so the figures for any edge that is made of them are only a rough guide.", "Coordinates of k are in the reciprocal axes of the conventional cell.", "The remaining notes are on the crystal's structure and ground state.", "Few compounds of Pa have been made, so a missing competing phase is likelier than usual.", "In our tests on oxides, the gap in r²SCAN with a U missed measured ones by 0.5 eV on average, and was about as often too wide as too narrow.", "r²SCAN+U can choose the wrong magnetic order, or give one to a crystal that really has none."], "caution": "Some of these results are doubtful; see the notes after them.", "values": {"electron_mass_mₑ": 40, "electron_masses_by_direction_mₑ": {"at 2° from c": 16, "along b": "over 50", "at 2° from the normal to the bc plane": "over 50"}, "electron_density_of_states_mass_mₑ": 23, "effective_density_of_conduction_states_at_300_K_per_cm3": 2.8e+21, "conduction_bottom_at": "zone-boundary point k = (0, 0, 0.5)", "distance_to_the_next_conduction_band_of_its_spin_eV": 0.45, "hole_mass_mₑ": 3.7, "hole_masses_by_direction_mₑ": {"at 4° from a": 1.8, "along b": 7.4, "at 4° from the normal to the ab plane": 8.7}, "hole_density_of_states_mass_mₑ": 4.3, "effective_density_of_valence_states_at_300_K_per_cm3": 2.2e+20, "valence_top_at": "Γ", "distance_to_the_next_valence_band_of_its_spin_eV": 0.27}, "structure": {"cell": {"a": 7.048, "b": 9.811, "c": 7.949, "beta": 112.66}, "sites": [["Pb", "4e", 0, 0.3364, 0.25], ["Co", "4e", 0, 0.6809, 0.25], ["Pa", "4a", 0, 0, 0], ["O", "4e", 0, 0.0847, 0.25], ["O", "8f", 0.1032, 0.2018, 0.6201], ["O", "8f", 0.1788, 0.4428, 0.9124]], "relaxed_in": "r²SCAN+U (U = 2.3 eV on Co)", "starting_structure": "a calculated one from the Alexandria database"}, "ground_state": {"method": "r²SCAN+U", "program": "dft", "energy_above_hull_meV_per_atom": 145, "magnetic_order": "antiferromagnetic"}, "notes_on_the_results": {"notes": ["Electrons, whose edge lies at the zone-boundary point k = (0, 0, 0.5): 15.6 mₑ at 2° from c, 120 along b and 280 at 2° from the normal to the bc plane, with a harmonic mean of 39.7. Their density-of-states mass, with all bands and valleys, is 23.2 mₑ. At the edge's own wavevector, the next band of its spin lies 0.52 eV higher. Among the states within 0.1 eV of the edge, that vertical distance falls to about 0.45 eV.", "The gap of these bands, 1.58 eV, is well under HSE06's, 2.75, but HSE06 can overstate the gaps of such compounds, so either may be the nearer."], "on_the_method": {"known_error": "We have no test on magnets or on bands as narrow as its electrons' and holes', whose masses depend strongly on the functional and the U, and whose real carriers often hop as small polarons."}}, "run_times": {"this_property": ["r²SCAN+U single point with band energies, 4 runs (16 atoms, 180 k-points, spin-polarised): from 1.8 min (bands at 72 k-points) to 4.1 min (bands at 295 k-points) on 16 vCPUs (Intel Xeon), summing to 13 min.", "BoltzTraP2, band interpolation and Boltzmann transport (16 atoms, 8 bands, 327 irreducible k-points): 4 s on 4 vCPUs (Intel Xeon).", "Together these used 3.4 vCPU-hours."]}}